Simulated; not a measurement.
{"material": "amorphous Al₄₃Si₃₈Zr₁₀B₉ oxynitride with 16% N", "nominal_atomic_percent": {"Al": 16.47, "B": 3.45, "N": 9.87, "O": 51.83, "Si": 14.55, "Zr": 3.83}, "how_its_cells_were_made": "The learned potential PET-MAD-S 1.6 cooled 6 melts of about 100 atoms (starting temperature 4000 to 4500 K) at 110 to 120 K/ps, with its pressure corrected to DFT's, to 45% of their starting temperature, and then to 300 K in a few ps. VASP, in r²SCAN+rVV10 without spin, then relaxed each glass's atoms and volume at 0 K. Springs kept the hot anions from pairing. So fast a quench leaves more disorder than a real glass has, and the composition may really crystallise or unmix.", "cell": "Number 5 of 6. One cell's values scatter about the glass's.", "atoms_in_the_cell": {"Al": 17, "B": 3, "N": 10, "O": 53, "Si": 15, "Zr": 4}, "structure": {"method": "A learned potential's quench, last relaxed in r²SCAN+rVV10 by our DFT code.", "cubic_cell_side_angstrom": 10.642, "positions_angstrom": {"Al": [[3.77, 0.52, 1.34], [4.21, 8.35, 1.34], [3.44, 5.84, 10.54], [0.9, 8.36, 7.9], [6.71, 5.48, 1.23], [2.96, 2.35, 6.99], [0.67, 1.66, 2.55], [7.49, 8.37, 2.07], [4.26, 4.81, 2.37], [1.25, 4.07, 8.86], [4.96, 1.9, 9.02], [3.62, 5.11, 4.89], [9.34, 6.42, 1.99], [3.07, 10.36, 3.8], [5.1, 8.47, 5.35], [9.98, 4.1, 0.97], [6.46, 2.32, 2.12]], "B": [[1.4, 4.6, 2.83], [2.21, 8.48, 10.16], [2.41, 8.68, 5.75]], "N": [[6.38, 1.53, 3.87], [4.37, 1.78, 5.87], [3.65, 0.85, 8.08], [1.43, 2.25, 6.0], [7.33, 6.63, 2.61], [8.79, 0.22, 10.3], [8.35, 9.38, 6.06], [2.59, 10.22, 5.69], [10.09, 4.6, 9.81], [6.55, 7.42, 5.35]], "O": [[5.64, 8.13, 9.4], [7.75, 7.48, 8.0], [5.46, 3.46, 8.41], [7.57, 9.96, 3.1], [2.52, 8.59, 8.78], [10.35, 2.42, 1.09], [10.01, 4.22, 5.11], [3.81, 1.23, 3.27], [8.5, 0.82, 7.66], [4.77, 6.25, 1.19], [7.86, 8.24, 0.1], [9.02, 6.62, 5.88], [1.61, 2.74, 9.86], [0.19, 5.18, 2.23], [10.3, 0.26, 5.84], [4.31, 3.63, 3.91], [2.95, 3.78, 7.98], [4.04, 9.86, 0.12], [10.38, 9.64, 8.18], [7.46, 4.91, 4.63], [7.83, 2.57, 9.5], [4.97, 5.93, 3.81], [4.99, 9.58, 6.78], [5.0, 9.85, 4.21], [5.77, 8.9, 2.01], [9.31, 8.23, 2.22], [9.69, 1.61, 3.69], [8.17, 4.42, 7.08], [3.24, 4.17, 0.84], [1.27, 8.2, 6.24], [1.75, 5.59, 9.81], [5.59, 0.73, 1.64], [0.35, 4.18, 7.42], [3.21, 9.52, 2.31], [7.98, 1.97, 1.55], [2.95, 7.58, 0.28], [8.47, 4.9, 1.27], [10.23, 0.13, 1.71], [4.57, 5.11, 6.4], [4.14, 1.94, 10.6], [1.36, 0.47, 3.77], [5.87, 3.96, 1.77], [1.17, 9.16, 10.62], [4.31, 5.74, 9.04], [3.43, 7.92, 5.28], [7.03, 5.89, 10.02], [6.2, 0.59, 9.08], [2.01, 4.81, 5.48], [1.32, 3.28, 3.04], [2.21, 1.49, 1.36], [2.57, 5.35, 3.03], [10.27, 6.96, 0.45], [0.02, 7.05, 8.55]], "Si": [[5.97, 10.43, 2.97], [4.77, 2.12, 4.29], [7.1, 7.48, 9.5], [9.23, 1.21, 0.95], [0.79, 3.88, 5.91], [1.16, 0.74, 5.38], [4.05, 0.27, 6.5], [0.18, 6.13, 9.83], [6.58, 6.22, 4.12], [7.82, 0.97, 9.15], [7.92, 7.78, 6.32], [8.71, 5.02, 5.67], [4.4, 4.63, 7.91], [9.4, 10.22, 7.07], [2.72, 2.68, 0.34]], "Zr": [[8.38, 0.61, 4.51], [4.48, 9.61, 8.91], [9.89, 9.14, 0.45], [8.16, 4.39, 8.99]]}}, "density": {"method": "The volume that VASP's r²SCAN+rVV10 gave after the learned potential's quench.", "known_error": "It was 4% from the measured density (root mean square) in 45 oxide glasses and dense films.", "g_per_cm3": 3.12}, "thermal_conductivity": {"method": "Calculated by the harmonic theory of Allen and Feldman, in r²SCAN+rVV10 without spin, by our plane-wave PAW DFT code. That relaxed the cell's atoms again at its volume, to 0.003 eV/Å, and found its force constants by perturbation theory, at 500 eV and Γ. They were interpolated to 4×4×4 wavevectors, with the long-ranged forces of the Born charges. A mode's diffusivity sums its couplings to the others by the heat flux, and we gave that sum's delta function a Gaussian's standard deviation of 1.5 meV, which is four spacings of the lower half of the modes. The modes have Bose–Einstein statistics, and the structure is frozen at every temperature. Anharmonicity, the long free paths of sound waves, any electrons' heat and a film's interfaces are left out.", "known_error": "It usually reads low, and it failed its check on films. For about 55 bulk oxide glasses at room temperature, it gave a median 0.8 of the measured value, and 0.65 to 1.1 for eight in ten. About a quarter of those were measured as diffusivities, which we multiplied by our own heat capacities. For 19 oxide and nitride films the median was 0.8 too, but that range was 0.5 to 1.6, and it predicted the changes between one laboratory's films no better than assuming none. In–Zn and In–Ga–Zn oxides read 0.45 to 0.75, and no oxide of Hf or Zr could be checked. Other temperatures are nearly unchecked, and the cold values can be much lower still, as Si₃N₄'s was at 100 K.", "at_300_k_w_per_m_k": 1.02, "along_x_y_and_z_at_300_k_w_per_m_k": [1.06, 1.01, 0.975], "by_temperature_w_per_m_k": {"100 K": 0.436, "150 K": 0.651, "200 K": 0.811, "250 K": 0.929, "300 K": 1.02, "400 K": 1.13, "500 K": 1.2, "600 K": 1.25}}, "dielectric_response": {"method": "Perturbation theory in r²SCAN+rVV10 by our DFT code, on a shifted 2×2×2 mesh, with the ions' part from the harmonic modes at Γ. One soft mode can dominate that part in a cell.", "known_error": "These weren't themselves checked against measurements. In 356 oxide cells both constants were a median 2% above those of a method in VASP, whose static constant erred by about 25% against measured oxides. That one was 1.6 to 1.8 times too high for five of nine films with much La or Zr, and only 0.4 to 0.6 of the four highest measured constants, those of Nb₂O₅, SrTa₂O₆, LaLuO₃ and a bismuth borate.", "electronic_dielectric_constant": 3.02, "static_dielectric_constant": 9.05, "mean_born_charges_e": {"Al": 2.88, "B": 2.32, "N": -2.19, "O": -1.89, "Si": 3.21, "Zr": 4.48}}, "run_times": ["r²SCAN+rVV10 relaxation, perturbation theory with a field and Allen–Feldman sums in our DFT code (102 atoms): 376 s on 16 vCPUs (AMD EPYC)."]}